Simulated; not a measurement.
{"formula": "K4SnTe2Se2", "space_group": "Pnma", "property": "Bader charges", "method": {"name": "r²SCAN+rVV10, with Bader's analysis of the density", "program": "our DFT code", "known_error": "In our tests on over 100 crystals, our DFT code's and VASP's mean charges of an element differed by 0.01 e in the median, and by about 0.3 e at most, in perchlorates, where our DFT code's match a calculation with all the electrons."}, "notes": ["A Bader charge is not an oxidation state: in a salt it's usually smaller, and in an alloy it also counts how the atoms share the space.", "Our own script averages the atoms' charges, and gives any maximum of the density on a bond between two like atoms of a non-metal or metalloid to those atoms.", "The values leave out spin–orbit coupling.", "The remaining notes are on the crystal's structure and ground state.", "The gap in r²SCAN+rVV10 is typically 20 to 30% too narrow, by our tests.", "With spin–orbit coupling a gap in r²SCAN+rVV10 is usually too narrow, so it needn't be nearer the real one than the gap without."], "caution": "The crystal's structure or ground state is in some doubt; see the notes after the results.", "structure": {"cell": {"a": 14.754, "b": 10.618, "c": 8.433}, "sites": [["K", "4a", 0, 0, 0], ["K", "4c", 0.0671, 0.25, 0.4777], ["K", "8d", 0.2283, 0.5349, 0.6446], ["Sn", "4c", 0.3389, 0.25, 0.7643], ["Te", "4c", 0.1618, 0.25, 0.877], ["Te", "4c", 0.3325, 0.25, 0.4356], ["Se", "8d", 0.0822, 0.5536, 0.3564]], "relaxed_in": "r²SCAN+rVV10", "starting_structure": "a calculated one from the Materials Project"}, "values": {"mean_charges_e": {"K": 0.81, "Sn": 1.0, "Te": -1.05, "Se": -1.06}, "mean_basin_volumes_Å3": {"K": 23.5, "Sn": 22.2, "Te": 60.4, "Se": 44.7}}, "ground_state": {"method": "r²SCAN+rVV10", "program": "our DFT code", "energy_above_hull_meV_per_atom": 0, "magnetic_order": "none"}, "notes_on_the_results": {"notes": ["The remaining notes are on the crystal's structure and ground state.", "The ground state's band edges weren't searched for again with spin–orbit coupling, so its gap with that may be too wide."]}, "run_times": {"this_property": ["Our DFT code, r²SCAN+rVV10 single point with Bader charges (36 atoms, 36 k-points): 43 s on 16 vCPUs (AMD EPYC)."]}}